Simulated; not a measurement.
{"title": "Selective deposition: Ru(tmm)(CO)₃ [tricarbonyl(trimethylenemethane)ruthenium] on a layer of the inhibitor EtOH [ethanol] on bare Co(0001)", "layer": {"each_molecule_binds_by": "EtOH → C₂H₅O* + ½ H₂", "note": "The layer is taken as given here, whether or not it would form and last at a process's temperature."}, "notation": "A star marks what is bound to the surface, and an inhibitor's group is written as its formula in square brackets.", "series": [{"series": "Selective deposition: Ru(tmm)(CO)₃ [tricarbonyl(trimethylenemethane)ruthenium] on a layer of EtOH [ethanol] on each surface", "what_changes": "the surface"}, {"series": "Selective deposition: each precursor on a layer of EtOH [ethanol] on bare Co(0001)", "what_changes": "the precursor"}, {"series": "Selective deposition: Ru(tmm)(CO)₃ [tricarbonyl(trimethylenemethane)ruthenium] on a layer of each inhibitor on bare Co(0001)", "what_changes": "the inhibitor"}], "method": {"slab": "The slab was cut from the bulk crystal, with 4 atomic layers. The lowest 2 are held at the bulk's places. Its pattern was then repeated in a wider cell. Learned potentials proposed the layer's packing. For this record DFT relaxed all but the 56 held atoms of the slab's 176 (Co₁₁₂C₁₆H₄₀O₈), in a periodic cell of 13.03 by 13.03 Å at 120° (1.47 nm²) that is 27.5 Å high. Those atoms and that height are the full layer's.", "dft": "Plane-wave PAW DFT, with a cutoff of 540 eV (around which the plane waves fade out), a 2×2 mesh of k-points shifted from Γ by 0.5 and 0.5 of a step, Gaussian smearing of 0.2 eV and a dipole correction. Each gas is one molecule in a box, at the same cutoff. Structures were converged on r²SCAN+rVV10's own forces, to 0.05 eV/Å, or at worst 0.1, unless a doubt says otherwise, by our optimiser, in which a learned potential only chooses the next point. Each energy is then a single point with a search for lower electronic states, magnetic ones included. That search keeps the slab's magnetic order. The values in optB88-vdW and rev-vdW-DF2 are such single points on r²SCAN+rVV10's structures, and not those methods' own minima or saddles.", "search": "The structures were proposed by the potential PET-MAD (PET-MAD-S 1.6, learned from r²SCAN without spin), with D3(BJ) added. It binds molecules too strongly to a magnet, so its paths are less sure here. For binding, the whole precursor was dropped on the layer from up to 28 starts, and the lowest were briefly annealed with the layer. A reaction's own start counts as bound too, unless the potential's way in to it has a hump that would hinder it. A lower start behind such a hump is noted, or listed as a reaction if it binds by over 1.8 eV. Each search's energies count from the lowest, in DFT, of a few forms of the layer alone, among them any lower one that it had itself made. These reactions were searched, unless a note says otherwise: the sort that is fastest on the clean face and up to two others, at the roomiest places that the layer leaves, and the likeliest of a few sorts of attack on the inhibitor. For each, the precursor was lowered into the layer from up to 28 starts, held with its bonds half made, and annealed. The lowest structures were climbed to saddles, or scanned along those bonds. Where the top was low, the precursor was also drawn back out by stages, to look for a higher point on its way in. DFT then converged the best path's top and its products, but didn't follow the path between them. A saddle has a negative curvature in DFT along the reacting bonds, and may have soft unstable motions besides. Where none was reached, the top is a structure that springs held, without the springs' energy, which can lie above or below the true saddle. Where the way in has a top too, the values are for the one whose free energy at 500 K is estimated to be higher, and each rate takes whichever is higher by its own method and temperature. A second learned potential also annealed some of the best structures, and its structure is used where DFT found that clearly lower. A lower pose or path, or another reaction altogether, may exist.", "warnings": "The optimiser's points go through the program's interface for dynamics, which can warn of a trajectory's energy whenever the search jumps to an unrelated structure. A real change of electronic state at a given structure shows against its single point, and is then listed as a doubt.", "states": "All of these are r²SCAN+rVV10's, unless a key names another method. An atom's number is its place in the cell, and a bonded neighbour is any atom within about 1.3 times the sum of the covalent radii, which at a saddle can be a mere contact. Energies count from the surface before the step, with any arriving gas far away. Atoms' moments are Hirshfeld's. The dipole is the whole cell's, and is positive where its positive end is on top. The room above a site is the mean distance to the inhibitors' nearest heavy atom from points 1.5, 3 and 4.5 Å above it, each counted up to 6 Å. Positions are those of the precursor and the atoms that hold it, with the vacuum along +z.", "rates": "Rates are by transition-state theory, from each named method's energies on r²SCAN+rVV10's structures, with a value for each temperature. The spread is the range of the methods' logarithms. rev-vdW-DF2 and optB88-vdW are close kin, so their agreement shows little. Gases are ideal, with their translation, rigid rotation, symmetry number and spin. Estimated vibrations come from a rule of ours, which turns a gas's rigid motions into soft vibrations and is fitted to calculated ones, so their prefactors are only typical ones. On 919 calculated states, most of them outside that fit, it misses the free energy's thermal part by 12% on average (about 13-fold in a rate at 280 °C), and by far more with bulky ligands, so it's shifted to match a like calculated state where there is one. For a bulky precursor that is bonded or reacting on an insulator's layer, that shift instead comes from fits of ours to how tightly its structure is held, made on about 4,000 calculated states. With each face left out in turn, they miss those states' thermal part by 5% on average (about threefold in a rate at 250 °C). They're less sure in the most crowded states, and at a top that is no saddle. On a conductor's layer the same fits are used, and are less sure, since they were made on insulators. They're corrected there by half of their mean miss on the clean face, for that precursor or else for others. Every site is taken to cover 0.2 nm², to match the calculated one, to ignore its neighbours and to trap each molecule that strikes it while it's empty. Desorption follows from that by detailed balance. “At once” marks a constant over kT/h, about 10¹³ s⁻¹, where this theory fails and no spread is given. A reaction's rate is how fast an unreacted site is converted for good, if that were its only reaction. A product can fall back until its by-product leaves, or until a further step uses it up, which is assumed to take a second. Only the time that a site spends unreacted is counted, so a rate can exceed that step's. An H atom that splits off an arriving molecule on a metal is assumed not to return. The rate includes the wait for a molecule, so it can't exceed the collisions, and methods that all reach that limit may still differ on the barrier. Tunnelling, other conformers and a weakly bound molecule's free gliding are left out, so the spread isn't the whole error. These are single steps on an ideal face, and not rates of growth."}, "known_errors": ["This method's transition states missed our check against measurements: r²SCAN+rVV10 put 18 of 19, mostly of small molecules on silicon and metals, lower against the gas than experiments do, and was off by 0.38 eV on average (76% of their mean size, or 3.7 decades in a rate at 250 °C), and rev-vdW-DF2 by 0.30 eV (59%). A second check judged r²SCAN+rVV10's mean errors by pass marks that we fixed beforehand. Its measurements are mostly of small molecules, and its desorptions mostly of weakly bound ones, near 200 K. The 55 free-energy barriers to desorption from metals were 22% off, mostly too high, which passes, but is no better than guessing one value for all (rev-vdW-DF2 was 30% off, mostly too low, and misses). Without Au and Ag r²SCAN+rVV10's error is 32%, which would miss. The 31 on bare oxides and graphite were 18% off, which passes (rev-vdW-DF2 was 29% off, and misses). The 20 prefactors of desorption were 1.5 decades off, mostly too high, which only just passes, but is no better than guessing one value for all. The 16 free-energy barriers to a first reaction on metals were 26% off, mostly too low, which misses (rev-vdW-DF2 was 26% off, mostly too low, and misses). The 14 free-energy barriers to a layer's decomposition on metals were 51% off, mostly too high, which misses, and is no better than guessing one value for all (rev-vdW-DF2 was 50% off, and misses). The worst was four times too high, in a perfect layer that left its fragments no free site, and 3 more layers gave no value. The 10 chances that a precursor reacts at a collision were 4.2 decades off, too high in 8, which misses, and is no better than guessing one value for all (rev-vdW-DF2 was 4.0 decades off, too high in 8, and misses). About half of those references are our estimates from the dose that saturates a face, whereas the calculation is for its best site. The 12 chances that H₂ or CH₄ reacts at a collision with a metal were 1.6 decades off, too high in 12, which passes (rev-vdW-DF2 was 1.0 decades off, too high in 10, and passes). The 43 full layers' densities were 27% off, which misses. On metals the outcome was right for 42 of 43 molecules that react on heating, and 18 of 27 that leave whole, which misses. Another 5 of its slowest cases hadn't ended. No rate was checked for a precursor of Mo, Ru or Hf, on a native oxide, or for any precursor on a layer.", "The layer is one packing in a small periodic cell, on an ideal slab, and a missing molecule repeats in every cell. A real layer has a range of gaps, and boundaries and dirt, and can spread aside to make room. A co-reactant can also change it, as by hydrolysing a silane's remaining ligands. So these numbers don't say whether a real film grows. No barrier in a layer has been checked against a measurement.", "Forty cases on layers were searched again, from another seed and with twice the effort. In r²SCAN+rVV10, 76 bound states moved by 0.06 eV on average (5% of the binding), and three were lower by 0.2 to 0.9 eV. 126 reactions' tops moved by 0.15 eV (13% of their mean distance from the gas's level): 12 were lower by 0.2 to 1.3 eV, and 14 higher by 0.2 to 1.0. So the fastest rate at 250 °C moved over a hundredfold on 17 of 75 faces. Both searches share their potentials and their rules for sites, and can miss the same path.", "Outside the rates, energies are electronic ones, extrapolated to no smearing, with no zero-point, thermal or entropy terms and no spin–orbit coupling. They hold for this slab and coverage, and the slab's size wasn't varied for this case.", "These are calculated steps on ideal slabs, and no forecast of whether or where a film grows, even where the methods agree. A rule that we built on such steps called 22 of 50 published cases of selective deposition rightly (44%), where always saying “no selectivity” gets 25."], "on_the_full_layer": {"the_layer_alone": {"room_above_the_roomiest_site_Å": 2.2, "moments_muB": {"cell": 202.62}, "work_function_eV": 2.89, "cell's_moment_by_method_muB": {"r²SCAN+rVV10": 202.6, "rev-vdW-DF2": 187.5, "optB88-vdW": 186.6}, "dipole_e_Å": 1.84}, "binding": {"value": {"quantity": "adsorption energy of the whole precursor, which is negative where it binds", "eV": {"r²SCAN+rVV10": -0.39, "optB88-vdW": -0.48, "rev-vdW-DF2": -0.3}, "agreement": "The slab's 3 methods with dispersion agree on the sign, and span 0.18 eV, or 46% of r²SCAN+rVV10's value."}, "held_by": "no bond or hydrogen bond, going by distances", "shortest_distances_Å": {"its O to an inhibitor's H": 2.59}, "height_of_its_Ru_above_the_undisturbed_layer's_highest_heavy_atom_Å": 3.5, "bader_charge_of_the_bound_molecule_e": -0.02}, "reactions": [{"sort": "scission of its Ru–CO bond", "equation": "Ru(tmm)(CO)₃ → Ru(tmm)(CO)₂* + CO*"}, {"sort": "scission of one of its C–H bonds", "equation": "Ru(tmm)(CO)₃ → C₇H₅O₃Ru* + H*, by C–H scission", "outcome": "DFT converged a saddle.", "doubts": ["Some of these results are doubtful; see the notes after them."], "values": [{"quantity": "energy of the saddle, from the layer and the gas apart", "eV": {"r²SCAN+rVV10": 1.08, "optB88-vdW": 1.29, "rev-vdW-DF2": 1.35}, "agreement": "The slab's 3 methods with dispersion agree on the sign, and span 0.27 eV, or 25% of r²SCAN+rVV10's value."}, {"quantity": "barrier, from the bound precursor to the saddle", "eV": {"r²SCAN+rVV10": 1.47, "optB88-vdW": 1.77, "rev-vdW-DF2": 1.65}, "agreement": "The slab's 3 methods with dispersion span 0.30 eV, or 20% of r²SCAN+rVV10's value."}, {"quantity": "that top less the same reaction's on the clean face, each from its own reactants apart, in its own cell and at its own best site, which needn't be the same one", "eV": {"r²SCAN+rVV10": 3.47, "optB88-vdW": 3.25, "rev-vdW-DF2": 3.53}, "agreement": "The slab's 3 methods with dispersion agree on the sign, and span 0.28 eV, or 8% of r²SCAN+rVV10's value."}, {"quantity": "reaction energy with all the products on the surface, from the layer and the gas apart", "eV": {"r²SCAN+rVV10": 0.79, "optB88-vdW": 0.92, "rev-vdW-DF2": 1.01}, "agreement": "The slab's 3 methods with dispersion agree on the sign, and span 0.22 eV, or 28% of r²SCAN+rVV10's value."}], "states": [{"state": "the reaction's top", "energy_eV": 1.08, "lengths_Å": {"C178–H182": 1.61, "H182–Co90": 1.57, "C178–Co95": 2.02}, "height_of_its_Ru_above_the_undisturbed_layer's_highest_heavy_atom_Å": 0.8, "bonded_neighbours_Å": {"Co90": "H182 1.57, C178 1.92, 9 Co at 2.43 to 2.51", "Co95": "H183 1.80, C178 2.02, 9 Co at 2.33 to 2.59", "C178": "H183 1.14, C179 1.44, Co90 1.92, Co95 2.02, Co91 2.15", "H182": "Co90 1.57"}, "bader_charges_e": {"Co90": 0.1, "Co95": 0.09, "C178": -0.44, "H182": -0.11}, "moments_muB": {"cell": 202.44, "Co90": 1.3, "Co95": 1.65, "C178": -0.04, "H182": -0.02}, "work_function_eV": 4.04, "dipole_e_Å": 0.91}, {"state": "the products on the surface", "energy_eV": 0.79, "lengths_Å": {"C178–H182": 2.8, "H182–Co90": 1.65, "C178–Co95": 1.99}, "height_of_its_Ru_above_the_undisturbed_layer's_highest_heavy_atom_Å": 0.9, "bonded_neighbours_Å": {"Co90": "H182 1.65, C178 1.97, 9 Co at 2.42 to 2.53", "Co95": "H183 1.72, C178 1.99, 9 Co at 2.36 to 2.57", "C178": "H183 1.16, C179 1.44, Co90 1.97, Co95 1.99, Co91 2.10", "H182": "Co90 1.65, Co86 1.76, Co89 1.78"}, "bader_charges_e": {"Co90": 0.21, "Co95": 0.1, "C178": -0.51, "H182": -0.34}, "moments_muB": {"cell": 202.68, "Co90": 1.45, "Co95": 1.6, "C178": -0.02, "H182": -0.01}, "work_function_eV": 3.95, "dipole_e_Å": 0.98}], "positions_Å": {"the reaction's top": "Co90 -0.41 5.11 12.03; Co91 0.03 7.52 12.04; Co95 1.94 5.99 11.90; Ru177 0.16 6.38 16.51; C178 0.60 5.97 13.41; C179 0.14 6.95 14.37; C180 1.07 7.77 15.10; C181 -1.20 6.99 14.87; H182 0.13 4.43 13.34; H183 1.69 5.73 13.66; H184 0.78 8.80 15.27; H185 2.12 7.65 14.85; H186 -1.65 7.96 15.04; H187 -1.87 6.22 14.49; C188 1.78 5.76 17.33; O189 2.74 5.42 17.86; C190 -0.93 5.05 17.33; O191 -1.63 4.34 17.92; C192 -0.28 7.79 17.66; O193 -0.50 8.66 18.38"}, "notes_on_the_results": {"doubts": ["Its saddle wasn't followed down to the reactants and the products.", "The search moved inhibitors by up to 2.6 Å across the face, and the energies include that. No barrier to those moves was calculated, so the layer may block more than this shows."]}}], "not_searched": ["No attack on the inhibitor was searched, since none of the usual sorts suits it and this precursor."], "rates": {"celsius": [150, 250, 350], "gas_pressure_Pa": 10, "log10_collisions_with_a_site_per_second": [4.2, 4.2, 4.1], "the_whole_molecule": {"vibrations": "estimated", "entropy_of_adsorption_J_per_mol_K_at_250_C_and_1_bar": -184, "desorption": {"log10_rate_constant_per_second": {"r²SCAN+rVV10": ["at once", "at once", "at once"], "rev-vdW-DF2": ["at once", "at once", "at once"], "optB88-vdW": ["at once", "at once", "at once"]}}, "log10_share_of_sites_taken_if_it_did_not_react": {"r²SCAN+rVV10": [-10.0, -10.7, -11.2], "rev-vdW-DF2": [-11.1, -11.6, -11.9], "optB88-vdW": [-8.9, -9.8, -10.4], "spread": [2.2, 1.8, 1.5]}}, "reactions": [{"equation": "Ru(tmm)(CO)₃ → Ru(tmm)(CO)₂* + CO*"}, {"equation": "Ru(tmm)(CO)₃ → C₇H₅O₃Ru* + H*, by C–H scission", "note": "By r²SCAN+rVV10 at 150 °C its H could return within a second, so its rate holds only if that H is carried off.", "vibrations": "estimated", "over_its_transition_state_from_the_bound_molecule": {"log10_prefactor_per_second_at_250_C": 12.0, "arrhenius_activation_energy_eV_at_250_C": {"r²SCAN+rVV10": 1.26, "rev-vdW-DF2": 1.44, "optB88-vdW": 1.55}, "log10_rate_constant_per_second": {"r²SCAN+rVV10": [-3.0, -0.2, 1.8], "rev-vdW-DF2": [-5.1, -1.9, 0.3], "optB88-vdW": [-6.5, -3.0, -0.6], "spread": [3.5, 2.8, 2.4]}}, "log10_reverse_rate_constant_per_second": {"r²SCAN+rVV10": [9.6, 10.2, 10.6], "rev-vdW-DF2": [9.1, 9.8, 10.3], "optB88-vdW": [8.7, 9.5, 10.0], "spread": [0.9, 0.7, 0.6]}, "log10_chance_that_a_colliding_molecule_reacts_before_it_leaves": {"r²SCAN+rVV10": [-17.3, -15.1, -13.5], "rev-vdW-DF2": [-20.4, -17.6, -15.7], "optB88-vdW": [-19.7, -17.0, -15.2], "spread": [3.1, 2.5, 2.2]}, "log10_rate_per_site_per_second_if_it_were_the_only_reaction": {"r²SCAN+rVV10": [-13.1, -10.9, -9.4], "rev-vdW-DF2": [-16.2, -13.5, -11.5], "optB88-vdW": [-15.5, -12.9, -11.0], "spread": [3.1, 2.6, 2.1]}}]}}, "on_the_layer_with_one_molecule_missing": {"the_layer_alone": {"room_above_the_roomiest_site_Å": 2.9, "moments_muB": {"cell": 202.4}, "work_function_eV": 3.01, "cell's_moment_by_method_muB": {"r²SCAN+rVV10": 202.4, "rev-vdW-DF2": 187.4, "optB88-vdW": 186.5}, "dipole_e_Å": 1.74}, "binding": {"value": {"quantity": "adsorption energy of the whole precursor, which is negative where it binds", "eV": {"r²SCAN+rVV10": -0.52, "optB88-vdW": -0.64, "rev-vdW-DF2": -0.41}, "agreement": "The slab's 3 methods with dispersion agree on the sign, and span 0.23 eV, or 44% of r²SCAN+rVV10's value."}, "held_by": "no bond or hydrogen bond, going by distances", "shortest_distances_Å": {"its H to an inhibitor's H": 2.24}, "height_of_its_Ru_above_the_undisturbed_layer's_highest_heavy_atom_Å": 2.7, "bader_charge_of_the_bound_molecule_e": -0.02, "notes_on_the_results": {"doubts": ["The search met a form of the layer that lies 0.18 eV below the one that it was given, and its energies count from that."]}}, "reactions": [{"sort": "scission of its Ru–CO bond", "equation": "Ru(tmm)(CO)₃ → Ru(tmm)(CO)₂* + CO*"}, {"sort": "scission of one of its C–H bonds", "equation": "Ru(tmm)(CO)₃ → C₇H₅O₃Ru* + H*, by C–H scission"}], "not_searched": ["No attack on the inhibitor was searched, since none of the usual sorts suits it and this precursor."], "rates": {"celsius": [150, 250, 350], "gas_pressure_Pa": 10, "log10_collisions_with_a_site_per_second": [4.2, 4.2, 4.1], "the_whole_molecule": {"vibrations": "estimated", "entropy_of_adsorption_J_per_mol_K_at_250_C_and_1_bar": -184, "desorption": {"log10_rate_constant_per_second": {"r²SCAN+rVV10": [12.7, "at once", "at once"], "rev-vdW-DF2": ["at once", "at once", "at once"], "optB88-vdW": [11.2, 12.4, "at once"]}}, "log10_share_of_sites_taken_if_it_did_not_react": {"r²SCAN+rVV10": [-8.5, -9.5, -10.1], "rev-vdW-DF2": [-9.8, -10.6, -11.0], "optB88-vdW": [-7.0, -8.3, -9.1], "spread": [2.8, 2.3, 1.9]}}, "reactions": [{"equation": "Ru(tmm)(CO)₃ → Ru(tmm)(CO)₂* + CO*"}, {"equation": "Ru(tmm)(CO)₃ → C₇H₅O₃Ru* + H*, by C–H scission"}]}}, "run_times": ["annealing of the layer with the learned potential PET-MAD and D3(BJ), 2 runs (168 to 176 atoms): 383 to 925 s each on 16 vCPUs (Intel Xeon).", "search for the precursor's poses on the layer with the learned potential PET-MAD and D3(BJ), 2 runs (185 to 193 atoms): 718 to 1,152 s each on 16 vCPUs (AMD EPYC, Intel Xeon).", "search for the precursor's reaction in the layer with the learned potential PET-MAD and D3(BJ), 4 runs (185 to 193 atoms): 3,026 to 6,129 s each on 16 vCPUs (AMD EPYC, Intel Xeon).", "r²SCAN+rVV10 relaxation of a molecule in the DFT code, with the learned potential PET-MAD choosing the steps (17 atoms): 42 s on 8 vCPUs (AMD EPYC).", "r²SCAN+rVV10 single point of a molecule in the DFT code, with a search for lower electronic states (17 atoms): 45 s on 8 vCPUs (AMD EPYC).", "r²SCAN+rVV10 relaxation, with the learned potential PET-MAD choosing the steps, 20 runs (168 to 193 atoms): 554 to 3,784 s each on 32 vCPUs (AMD EPYC, Intel Xeon).", "anneals by molecular dynamics, and relaxations with a learned potential, and not DFT, 8 runs (185 to 193 atoms): 94 to 218 s each on one shared H100.", "r²SCAN+rVV10 single point, with a search for lower electronic states, 17 runs (168 to 193 atoms): 418 to 2,648 s each on 32 vCPUs (AMD EPYC, Intel Xeon).", "r²SCAN+rVV10 held relaxation, with the learned potential PET-MAD choosing the steps, 3 runs (185 to 193 atoms): 946 to 2,415 s each on 32 vCPUs (AMD EPYC, Intel Xeon).", "r²SCAN+rVV10 search for a saddle in the DFT code, with the learned potential PET-MAD choosing the steps, 8 runs (185 to 193 atoms): 1,545 to 7,944 s each on 32 vCPUs (AMD EPYC, Intel Xeon).", "rev-vdW-DF2 single point, with a search for lower electronic states, 17 runs (168 to 193 atoms): 319 to 1,139 s each on 32 vCPUs (AMD EPYC, Intel Xeon).", "optB88-vdW single point, with a search for lower electronic states, 17 runs (168 to 193 atoms): 291 to 1,206 s each on 32 vCPUs (AMD EPYC, Intel Xeon).", "rev-vdW-DF2 single point of a molecule in the DFT code, with a search for lower electronic states (17 atoms): 36 s on 8 vCPUs (AMD EPYC).", "optB88-vdW single point of a molecule in the DFT code, with a search for lower electronic states (17 atoms): 38 s on 8 vCPUs (AMD EPYC)."]}